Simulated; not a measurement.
{"formula": "Al2O3", "space_group": "R-3c", "property": "the gap, split-off energies, and Rashba and valley splittings of an insulator", "method": {"name": "a study of the band edges with spin–orbit coupling, starting from the crystal as relaxed in r²SCAN", "program": "dft", "settings": {"functional": "r2SCAN"}, "run_in": "r²SCAN with spin–orbit coupling", "as_run": ["The DFT code calculated the crystal again in r²SCAN with spin–orbit coupling, self-consistently and with no atom moved."], "in_general": "The DFT code finds the band edges self-consistently with spin–orbit coupling, on the ground state's structure. A Rashba or other linear coefficient is half the slope at which the spins' branches part, from where time reversal joins them. In r²SCAN, split-off energies lie typically 5% under the measurements in Carrier and Wei (arXiv:cond-mat/0403409). One giant Rashba splitting matches Sakano's photoemission (arXiv:1205.3005). The gaps are too narrow. The DFT code gives the levels and spins. Our own scripts take their differences and slopes, and take the crystal field out of a split-off energy by Hopfield's model."}, "notes": ["The DFT code calculated the crystal again in r²SCAN with spin–orbit coupling, self-consistently and with no atom moved.", "The crystal has an inversion, which with time reversal keeps every level twofold, so no band's spins are split."], "structure": {"cell": {"a": 4.759, "c": 12.995}, "sites": [["Al", "12c", 0, 0, 0.1481], ["O", "18e", 0.3064, 0, 0.25]], "relaxed_in": "r²SCAN", "starting_structure": "a measured one from the Crystallography Open Database"}, "values": {"band_gap_with_spin–orbit_coupling_in_r²SCAN_in_eV": 7.13, "split-off_energy_of_the_valence_edge_in_r²SCAN_in_eV": null, "spin_splitting_at_the_valence_edge_in_r²SCAN_in_meV": 0, "linear_coefficient_of_the_valence_edge's_spin_splitting_in_r²SCAN_in_eV_Å": 0, "share_of_Rashba's_pattern_in_the_valence_edge's_spins_in_r²SCAN_in_%": 0, "share_of_the_valence_edge's_spins_on_one_axis_in_r²SCAN_in_%": null, "overall_share_of_the_valence_edge's_spins_on_one_axis_in_r²SCAN_in_%": null, "split-off_energy_of_the_conduction_edge_in_r²SCAN_in_eV": null, "spin_splitting_at_the_conduction_edge_in_r²SCAN_in_meV": 0, "linear_coefficient_of_the_conduction_edge's_spin_splitting_in_r²SCAN_in_eV_Å": 0, "share_of_Rashba's_pattern_in_the_conduction_edge's_spins_in_r²SCAN_in_%": 0, "share_of_the_conduction_edge's_spins_on_one_axis_in_r²SCAN_in_%": null, "overall_share_of_the_conduction_edge's_spins_on_one_axis_in_r²SCAN_in_%": null, "valley_splitting_of_the_valence_edge_in_r²SCAN_in_meV": 0}, "notes_on_the_results": {"notes": ["Band gap with the coupling: 7.13 eV, direct, at Γ, against 7.14 eV without it.", "Without the coupling, the valence edge at Γ has three levels within 48 meV. With it, the second pair of levels there lies 41 meV lower than the first, and the third 68 meV lower. The closest fit to one threefold level has a split-off energy of 35 meV. That doesn't count as a value, since unrelated levels can fit so small an energy by chance.", "Without the coupling, the conduction edge isn't a threefold level that lies clear of the other bands, so it gets no split-off energy."]}, "run_times": {"this_calculation": ["r²SCAN+SOC single point with band energies (10 atoms, 100 k-points, with a search for the band edges over many further k-points): 21 s on 16 vCPUs (Intel Xeon)."]}}